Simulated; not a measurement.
{"formula": "Y3GeS6", "space_group": "Cmc2_1", "property": "band gap", "method": {"name": "HSE06, without phonons or spin–orbit coupling", "program": "dft", "known_error": "In our tests HSE06 closed several narrow gaps, of up to 0.3 eV, and an optical one of 0.75 eV. A zero can also be false where the real crystal has a lower symmetry."}, "notes": ["The calculation keeps the crystal's symmetry, so it could miss a gap that needs orbitals or charges to order, or atoms to pair."], "structure": {"cell": {"a": 10.663, "b": 13.276, "c": 6.574}, "sites": [["Y", "4a", 0, 0.0981, 0], ["Y", "8b", 0.1854, 0.4006, 0.0806], ["Ge", "4a", 0, 0.2999, 0.6233], ["S", "4a", 0, 0.283, 0.2501], ["S", "4a", 0, 0.4624, 0.7748], ["S", "8b", 0.1622, 0.0294, 0.2894], ["S", "8b", 0.1675, 0.2325, 0.8033]], "relaxed_in": "r²SCAN", "starting_structure": "a calculated one from the Alexandria database"}, "values": {"band_gap_eV": 0.0}, "ground_state": {"method": "r²SCAN", "program": "dft", "energy_above_hull_meV_per_atom": 81, "band_gap_eV": 0.0, "magnetic_order": "none"}, "run_times": {"this_property": ["HSE06 single point with band energies (20 atoms, 36 k-points, bands at 7 k-points): 43 s on 32 vCPUs (Intel Xeon)."]}}